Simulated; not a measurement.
{"formula": "InAlSn", "space_group": "F-43m", "property": "Mössbauer parameters", "of": {"nucleus": "119Sn"}, "method": {"name": "r²SCAN", "program": "dft", "known_error": "In our tests its isomer shifts missed 27 measured ones by 0.12 mm/s on average, and its splittings were typically a quarter off, and too large for tin(II)."}, "notes": ["The parameters are for atoms at rest. Velocities are for the γ ray of 23.87 keV.", "The isomer shift is against CaSnO₃ or SnO₂, from the density at the nucleus by a straight line that is fitted to the measured shifts of 27 sites. How well it ranks similar crystals hasn't been tested.", "The values leave out spin–orbit coupling.", "The remaining notes are on the crystal's structure and ground state.", "r²SCAN puts grey tin, the reference for Sn, about 0.1 eV per atom too far below white tin, the metal (against the real difference in Mehl et al., arXiv:2010.07168). So a metal's formation energy can be about 0.1 eV too high for each Sn atom, as our fit to measured intermetallics also finds, with a wide scatter. That changes its energy above the hull only where elemental Sn is a competing phase."], "values": {"sites": {"Sn": {"isomer_shift_mm_per_s": 2.51, "quadrupole_splitting_mm_per_s": 0}}}, "structure": {"cell": {"a": 6.775}, "sites": [["In", "4a", 0, 0, 0], ["Al", "4c", 0.25, 0.25, 0.25], ["Sn", "4b", 0.5, 0.5, 0.5]], "relaxed_in": "r²SCAN", "starting_structure": "a calculated one from the Alexandria database"}, "ground_state": {"method": "r²SCAN", "program": "dft", "energy_above_hull_meV_per_atom": 125, "magnetic_order": "none"}, "notes_on_the_results": {"notes": ["By Löwdin's projections, Sn's valence shell holds 1.46 s and 2.40 p electrons. These counts move charge from anions to cations, so they compare only between sites with like neighbours, and to about 0.03 electron. In a few test crystals an s electron was worth about +3.6 mm/s of shift, and a p electron −0.4."]}, "run_times": {"this_property": ["r²SCAN single point with electric field gradients, 2 runs (3 atoms): 10 s (17×17×17 k-mesh) and 19 s (23×23×23 k-mesh) on 4 vCPUs (Intel Xeon).", "r²SCAN single point (3 atoms, 14×14×14 k-mesh): 10 s on 4 vCPUs (Intel Xeon).", "Together these used 2.6 vCPU-minutes."]}}